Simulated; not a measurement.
{"formula": "BaZnF4", "space_group": "Cmc2_1", "property": "the electronic and static permittivities, Born charges and optical vibrations at Γ", "method": {"name": "the dielectric response, starting from the crystal as relaxed in PBE", "program": "our DFT code", "run_in": "PBE", "as_run": ["Our DFT code calculated the response to a field and the vibrations at Γ by perturbation theory in PBE, for the relaxed crystal."], "by_quantity": ["birefringence: PBE, of the electrons alone, at long wavelengths; in size", "refractive index: PBE, of the electrons alone, at long wavelengths"], "in_general": "Perturbation theory gives the electronic permittivity and, except in most magnets, the Born charges. Where it can't take the ground state's functional, another stands in. Harmonic vibrations give the ions' part. Against measurements, r²SCAN's electronic permittivity was typically 5% off (HSE06's 2%), at worst 31% high or 66% low, and the top frequency 3%. Across 120 crystals, r²SCAN's static permittivity was typically 4% off below 20, and 21% above. Our DFT code gives the electrons' response and force constants. A repeat uses VASP. Our own scripts take slopes where runs give only forces or Berry phases, impose symmetry and sum rules, find the modes, and apply Gonze and Lee's formulas."}, "notes": ["Our DFT code calculated the response to a field and the vibrations at Γ by perturbation theory in PBE, for the relaxed crystal."], "structure": {"cell": {"a": 4.229, "b": 14.937, "c": 5.951}, "sites": [["Ba", "4a", 0, 0.1506, 0], ["Zn", "4a", 0, 0.4148, 0.0445], ["F", "4a", 0, 0.0788, 0.5667], ["F", "4a", 0, 0.3017, 0.2387], ["F", "4a", 0, 0.3363, 0.7711], ["F", "4a", 0, 0.4685, 0.3797]], "relaxed_in": "PBE", "starting_structure": "a measured one from the Crystallography Open Database"}, "values": {"electronic_permittivity": 2.48, "static_permittivity": 14.3, "refractive_index": 1.576, "birefringence": 0.04, "lowest_optical_vibration_at_Γ_in_cm⁻¹": 47, "highest_vibration_at_Γ_without_the_longitudinal_shift_in_cm⁻¹": 439, "highest_vibration_at_Γ_with_the_longitudinal_shift_in_cm⁻¹": 454}, "notes_on_the_results": {"notes": ["Electronic permittivity ε∞, with the ions held: 2.54 along a, 2.42 along b and 2.49 along c, with a mean of 2.48. Well below the gap and above the vibrations, the mean gives a refractive index of 1.576, and the birefringence is 0.040.", "Born charges in e, as means over directions: Ba +2.65 (principal values +2.30, +2.79 and +2.86), Zn +2.28, F1 −1.23 (principal values −1.74, −1.13 and −0.81), F2 −1.26, F3 −1.24 (principal values −1.47, −1.24 and −1.00), F4 −1.21 (principal values −1.61, −1.02 and −1.01). For a shift and a field along c they are +2.65, +2.33, −1.08, −1.21, −1.43 and −1.26.", "Static permittivity, with the ions free and the cell held: 11.4 along a, 20.3 along b and 11.2 along c, with a mean of 14.3. Of the 11.8 that the ions add to the mean, 4.32 comes from the vibration at 47 cm⁻¹ (kinetic energy 57% Ba and 34% F), 1.67 from that at 160 cm⁻¹ (72% F and 27% Zn) and 1.00 from that at 127 cm⁻¹ (40% F, 33% Ba and 28% Zn). The polar vibrations' mean frequency, weighted by what each adds and taken over inverse squares, is 70 cm⁻¹.", "Optical vibrations at Γ, without the longitudinal shift, run from 47 to 439 cm⁻¹, and number 33. The lowest one's kinetic energy is 57% Ba and 34% F, and the highest one's 96% F. With the field that a long polar wave brings, the highest frequency in any direction is 454 cm⁻¹, and that vibration's kinetic energy is 86% F and 13% Zn."]}, "run_times": {"this_calculation": ["Our DFT code, PBE DFPT Γ-point phonons, permittivity and Born charges with their ground state (12 atoms, 48 k-points): 79 s on 16 vCPUs (AMD EPYC)."]}}